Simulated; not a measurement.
{"formula": "In3AlAs4", "space_group": "P-43m", "property": "point defect", "of": {"defect": "Cr on In's site"}, "method": {"name": "HSE06 supercell at one k-point, with the atoms relaxed from where r²SCAN+rVV10 left them after a search in PBEsol, and corrected for its size, with r²SCAN+rVV10's changes of energy in a larger supercell of 96 atoms", "program": "VASP 6.6.1, with our DFT code for the band gap and the permittivities, our DFT code for the step to the valence-band top, and pydefect 0.10.1 for the correction", "known_error": "Twelve levels of V to Ni in five semiconductors, none an oxide or halide, lay 0.2 eV too near the valence band on average and up to 0.75; those tests had no larger supercell and no relaxation in the hybrid. Any check of this hybrid's levels against measurement, here or in the notes, used r²SCAN's step from the supercell's highest filled level to the valence-band top. None was repeated with the hybrid's own step, which is used here. That step is calculated in our DFT code, and is taken to be the same in VASP."}, "notes": ["Charges from +3 to −3 were calculated, in a supercell of 48 atoms whose images lie 10.3 Å apart. There, at one mean-value k-point, away from Γ, VASP relaxed 37 defect structures with PBEsol, and then, with r²SCAN+rVV10, the best at each charge that the defect held. A relaxation stops, often at its first step in the second functional, once it is predicted to gain under 4 meV more in the first or 8 meV in the second, and that gain is counted. One that runs out of steps may have up to 50 meV left. The size correction (after Kumagai and Oba) uses a static permittivity of 13.6.", "Where Cr has a partly filled d or f shell, its levels are less sure, since its starting structures and spins are r²SCAN's, and a hybrid too can misplace such a shell.", "Only the nearest neighbours are listed, so longer bonds may be left out."], "caution": "Some of these results are doubtful; see the notes after them.", "values": {"host_band_gap_eV": 1.03, "stable_charges": [1, 0, -1], "transition_levels": [{"charges": "+1/0", "above_valence_band_eV": 0.09, "below_conduction_band_eV": 0.95}, {"charges": "0/-1", "above_valence_band_eV": 0.49, "below_conduction_band_eV": 0.54}], "capture_of_a_carrier": {"charge_before": 0, "captures": "electron", "zero_phonon_line_eV": 0.54, "relaxation_energy_eV": 0.22, "mean_phonon_energy_meV": 23, "huang_rhys_factor": 9.6, "classical_barrier_to_nonradiative_capture_eV": 0.12, "emission_peak_if_radiative_eV": 0.32, "emission_width_at_300_K_eV": 0.26}}, "structure": {"cell": {"a": 5.972}, "sites": [["In", "3c", 0, 0.5, 0.5], ["Al", "1a", 0, 0, 0], ["As", "4e", 0.2391, 0.2391, 0.2391]], "relaxed_in": "r²SCAN+rVV10", "starting_structure": "an ordered model of a disordered alloy, made by putting other elements into a structure from the Materials Project or the Crystallography Open Database and relaxing it with the learned potential PET-OMat"}, "ground_state": {"method": "r²SCAN+rVV10", "program": "our DFT code", "energy_above_hull_meV_per_atom": 8, "magnetic_order": "none"}, "notes_on_the_results": {"notes": ["VASP then relaxed the perfect cell and seven of the defect's structures in HSE06, on the same lattice but without dispersion forces. The perfect cell's atoms hardly moved. The valence-band top is the perfect cell's highest level, moved by HSE06's own step from its k-point to the true top, and the gap of 1.0 eV is HSE06's by our DFT code. The step from the perfect cell's highest filled level to the valence-band top is 0.51 eV, by two HSE06 runs in our DFT code on r²SCAN+rVV10's structures: the perfect supercell at its one k-point, and the crystal's own cell on a k-mesh. Having only one k-point shifts that level, usually downwards through the exact exchange, and counting the step from it cancels that error.", "With r²SCAN+rVV10, VASP also relaxed the states that are stable or nearly so in a larger supercell, of 96 atoms whose images lie 14.6 Å apart, and corrected them likewise. That changed their energies by −0.19 eV at +1, −0.08 eV at 0 and −0.10 eV at −1. HSE06 wasn't run in that cell, and its energies at those charges are given the same changes. A still larger cell might move a level by up to as much again, either way.", "As the Fermi level rises through the gap, the defect's charge goes from +1 to 0, then −1. (+1/0) lies 0.09 eV above the valence-band top and 0.95 eV below the conduction-band bottom. (0/−1) lies 0.49 eV above the valence-band top and 0.54 eV below the conduction-band bottom.", "Counting from the valence-band top, the study from r²SCAN+rVV10's energies, in the same gap, has (+1/0) at 0.31 eV; (0/−1) at 0.73 eV.", "At a charge of +1, with two unpaired electrons and 79% of the atoms' spin on one Cr, it has 4 As at 2.46 Å, where In had 4 As at 2.63 Å. At a charge of 0, with three unpaired electrons and 87% of the atoms' spin on one Cr, it has 4 As at 2.49 Å, where In had 4 As at 2.63 Å. At a charge of −1, with four unpaired electrons and 93% of the atoms' spin on one Cr, it has 4 As at 2.53 Å, where In had 4 As at 2.63 Å.", "In HSE06 some of the charge is in a band at a charge of +2, so that state is left out.", "The defect's own relaxation in HSE06 gained 0.02 eV at +3, 0.03 eV at +1, 0.02 eV at 0, 0.02 eV at −1, 0.02 eV at −2 and 0.08 eV at −3.", "At a charge of 0 the defect can capture an electron from the conduction-band bottom, which frees 0.54 eV. The atoms then move, by 3.5 amu^½ Å in mass-weighted distance, and give 0.22 eV to phonons, so the emission peaks at 0.32 eV. Of that relaxation, 0.04 eV is the correction for the cell's size, mostly for the ions' polarisation beyond it. The motion and its forces are only those within the cell. By the forces that set off that motion, the phonons' mean energy is 23 meV, and so the Huang–Rhys factor is 9.6. That makes the band 0.17 eV wide at half its height in the cold, and 0.26 eV at 300 K. The two states' parabolas cross 0.12 eV up, which is the classical barrier to capture without light. Any error in HSE06's gap passes into these energies. Stiff modes rule the phonons' mean energy, so the Huang–Rhys factor is a lower bound. This isn't the light of a transition within Cr's own d or f shells, which wasn't calculated. In our one test, HSE06 put the emission of C in GaN 0.6 eV too low.", "The level (+1/0) lies so near the valence-band top that the charge +1 may not be stable.", "The remaining notes are on the crystal's structure and ground state.", "At its size, the gap in r²SCAN+rVV10 is typically 20 to 40% too narrow, by our tests, and can be under half the real one."]}, "run_times": {"this_property": ["Our DFT code, r²SCAN single point, 2 runs (8 atoms): 5 s (54 k-points) and 7 s (256 k-points) on 4 vCPUs (AMD EPYC).", "Our DFT code, r²SCAN single point with band energies, 3 runs (8 atoms): from 3 s (5×5×5 k-mesh, bands at 4 k-points) to 12 s (108 k-points, bands at 51 k-points) on 4 vCPUs (AMD EPYC), summing to 20 s.", "Our DFT code, HSE06 single point (8 atoms, 5×5×5 k-mesh): 27 s on 16 vCPUs (AMD EPYC).", "Our DFT code, r²SCAN DFPT Γ-point phonons, permittivity and Born charges with their ground state (8 atoms, 256 k-points, 256-point k-mesh for the density and further k-points of its own for the field's response): 51 s on 16 vCPUs (AMD EPYC).", "pydefect, finite-size charge corrections, 49 runs: 1 to 4 s each on 4 vCPUs (AMD EPYC), summing to 1.7 min.", "Our DFT code, HSE06 single point of the perfect supercell for the step to the valence-band top (48 atoms, 1 k-point): 17 s on 16 vCPUs (Intel Xeon).", "Our DFT code, HSE06 single point with band edges for the step to the valence-band top (8 atoms, 125 k-points): 13 s on 16 vCPUs (Intel Xeon).", "Its runs, timed or not, include those on the perfect crystal, and the semilocal search for the defect's structures."]}}